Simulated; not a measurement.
{"formula": "Fe8Cu", "space_group": "I4/mmm", "property": "relaxed structure and formation energy", "method": {"name": "r²SCAN", "program": "dft", "known_error": "On magnetic metals in our tests, it missed measured formation enthalpies by 0.08 eV per atom and volumes by 2% on average. Its competing phases and elements may have used any of our builds. Put on one zero, their energies agreed within 0.13 meV per atom in nine of ten, but about one magnetic run in fifty ended in another state."}, "notes": ["A learned potential took the relaxation's first steps, and DFT finished it. No distortion of lower symmetry was looked for, except any that an order of spins or orbitals brings, so the crystal may be unstable against one.", "The hull is built from a list of measured and predicted phases of these elements, in the same method. Most of those were relaxed by a learned potential and then loosely by DFT, which in a few left the potential's cell as it was.", "In our tests the cohesive energies of 22 transition metals missed by 0.4 eV per atom on average, and a compound carries its elements' errors in proportion.", "The states at the Fermi level are averaged over about 0.1 eV.", "A label such as Fe1 counts that element's sites, in the structure's order.", "The formation energy is relative to ferromagnetic bcc Fe and fcc Cu.", "Our list of phases has no other structure of this formula, so none was compared.", "r²SCAN puts the magnetic metals Cr, Fe and Co too low in energy beside many of their compounds, so one that has been made can seem unstable, most of all where that element is among its competing phases. In our tests, the formation energies of CoSb, Co₂P, Zr₂Co, HfCo₂, FeGe, FeSi and Cr₃Si lay about 0.1 to 0.2 eV per atom above measured ones, but those of Pt's alloys with Cr or Fe (CrPt₃, FePt, FePt₃ and Fe₃Pt) lay about as far below.", "r²SCAN can give a metal moments that are too large, or that the real one lacks, and can choose the wrong order."], "structure": {"cell": {"a": 8.473, "c": 2.952}, "sites": [["Fe", "8h", 0.3321, 0.3321, 0], ["Fe", "8i", 0.3332, 0, 0], ["Cu", "2a", 0, 0, 0]], "relaxed_in": "r²SCAN", "before_relaxation": {"source": "a calculated one from the Alexandria database", "space_group": "I4/mmm", "cell": {"a": 8.466, "c": 2.94}, "sites": [["Fe", "8h", 0.3319, 0.3319, 0], ["Fe", "8i", 0.3335, 0, 0], ["Cu", "2a", 0, 0, 0]]}}, "values": {"formation_energy_eV_per_atom": 0.04, "energy_above_hull_meV_per_atom": 40, "cohesive_energy_eV_per_atom": 4.54, "band_gap_eV": 0.0, "states_at_fermi_level_per_eV_per_atom": 0.77, "unenhanced_sommerfeld_coefficient_mJ_per_K2_per_mol_of_atoms": 1.8, "density_g_per_cm3": 8.0, "volume_Å3_per_atom": 11.77, "magnetic_order": "ferromagnetic", "kind_of_order_is_decided_in_this_method": true, "net_moment_μB_per_formula_unit": 21.76, "dimensions_of_bonding": 3, "is_polar": false, "nearest_neighbours_Å": {"Fe–Fe": 2.46, "Fe–Cu": 2.5}, "neighbours": {"Fe1": "10 Fe (6 at 2.46 to 2.48 and 4 at 2.81 to 2.85 Å) and 2 Cu at 2.50 Å", "Fe2": "11 Fe (8 at 2.48, 2 at 2.81 and 1 at 2.83 Å) and 1 Cu at 2.82 Å", "Cu": "12 Fe (8 at 2.50 and 4 at 2.82 Å)"}, "shortest_distances_of_other_pairs_Å": {"Cu–Cu": 2.95}, "lowest_mixture_of_other_formulas": [{"formula": "Fe", "share_of_atoms": 0.889}, {"formula": "Cu", "share_of_atoms": 0.111}], "energy_above_that_mixture_meV_per_atom": 40}, "run_times": {"relaxation_and_ground_state": ["The learned potential PET-OMat, first guess at the structure, which DFT may not use (9 atoms): 12 s on 4 vCPUs (Intel Xeon).", "r²SCAN single point, 5 runs (9 atoms): from 11 s (81 k-points, spin-polarised) to 29 s (648 k-points, spin-polarised, light settings) on 4 vCPUs, summing to 1.7 min.", "r²SCAN single point, 12 runs (spin-polarised): from 9 s (9 atoms, 1,029 k-points) to 3.7 min (36 atoms, 320 k-points) on 16 vCPUs, summing to 7.7 min.", "r²SCAN relaxation, 7 runs (spin-polarised): from 11 s (9 atoms, 375 k-points, 9 steps) to 4.2 min (36 atoms, 160 k-points, 7 steps) on 16 vCPUs, summing to 9.2 min.", "r²SCAN single point with band energies (9 atoms, 1,029 k-points, bands at 229 k-points, spin-polarised): 19 s on 16 vCPUs (AMD EPYC).", "Together these used 4.7 vCPU-hours."]}}